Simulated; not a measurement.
{"formula": "C11H11CdNO5", "space_group": "P-1", "property": "Bader charges", "method": {"name": "r²SCAN+rVV10, with Bader's analysis of the density", "program": "our DFT code", "known_error": "In our tests on over 100 crystals, our DFT code's and VASP's mean charges of an element differed by 0.01 e in the median, and by about 0.3 e at most, in perchlorates, where our DFT code's match a calculation with all the electrons."}, "notes": ["Sites are numbered by element in the order of the structure's list, and are given only where an element's atoms differ by 0.05 e or more.", "A Bader charge is not an oxidation state: in a salt it's usually smaller, and in an alloy it also counts how the atoms share the space.", "Our own script averages the atoms' charges, and gives any maximum of the density on a bond between two like atoms of a non-metal or metalloid to those atoms.", "The remaining notes are on the crystal's structure and ground state.", "The gap in r²SCAN+rVV10 is typically 20 to 30% too narrow, by our tests."], "structure": {"cell": {"a": 7.324, "b": 9.652, "c": 9.787, "alpha": 117.9, "beta": 103.78, "gamma": 91.53}, "sites": [["N", "2i", 0.1779, 0.1643, 0.154], ["H", "2i", -0.0084, 0.0247, 0.19], ["H", "2i", 0.0334, 0.7711, 0.7286], ["H", "2i", 0.055, 0.3548, 0.1647], ["H", "2i", 0.1632, 0.169, 0.3671], ["H", "2i", 0.2409, 0.2085, 0.7417], ["H", "2i", 0.2434, 0.9377, 0.0154], ["H", "2i", 0.3437, 0.9902, 0.528], ["H", "2i", 0.3171, 0.7142, 0.6254], ["H", "2i", 0.4077, 0.1037, 0.0603], ["H", "2i", 0.398, 0.0512, 0.2116], ["H", "2i", 0.4384, 0.6909, 0.3988], ["Cd", "2i", 0.2616, 0.5327, 0.0171], ["C", "2i", 0.0579, 0.8762, 0.3802], ["C", "2i", 0.0682, 0.146, 0.2516], ["C", "2i", 0.1221, 0.7488, 0.2501], ["C", "2i", 0.1358, 0.1178, 0.6359], ["C", "2i", 0.1587, 0.2799, 0.1167], ["C", "2i", 0.1932, 0.9945, 0.5165], ["C", "2i", 0.3152, 0.0579, 0.1068], ["C", "2i", 0.3695, 0.5313, 0.7678], ["C", "2i", 0.3967, 0.6205, 0.5695], ["C", "2i", 0.4332, 0.5135, 0.6273], ["C", "2i", 0.4638, 0.6076, 0.4437], ["O", "2i", 0.0326, 0.6074, 0.1752], ["O", "2i", 0.2498, 0.3033, 0.0348], ["O", "2i", 0.2682, 0.7843, 0.2188], ["O", "2i", 0.2658, 0.6313, 0.8258], ["O", "2i", 0.4249, 0.4398, 0.8261]], "relaxed_in": "r²SCAN+rVV10", "starting_structure": "a measured one from the Crystallography Open Database"}, "values": {"mean_charges_e": {"N": -1.31, "H": 0.08, "Cd": 1.41, "C": 0.48, "O": -1.25}, "charges_of_unlike_sites_e": {"H1": 0.04, "H2": 0.07, "H3": 0.12, "H4": 0.05, "H5": 0.12, "H6": 0.06, "H7": 0.06, "H8": 0.07, "H9": 0.08, "H10": 0.05, "H11": 0.09, "C1": -0.03, "C2": 0.33, "C3": 1.68, "C4": -0.02, "C5": 1.48, "C6": -0.04, "C7": 0.32, "C8": 1.69, "C9": -0.03, "C10": -0.02, "C11": -0.04}, "mean_basin_volumes_Å3": {"N": 11.1, "H": 6.4, "Cd": 14.7, "C": 9.3, "O": 15.8}}, "ground_state": {"method": "r²SCAN+rVV10", "program": "our DFT code", "energy_above_hull_meV_per_atom": 157, "magnetic_order": "none"}, "notes_on_the_results": {"notes": ["The basins leave out 5% of the cell, where the density is under 0.001 electrons per bohr³."]}, "run_times": {"this_property": ["Our DFT code, r²SCAN+rVV10 single point with Bader charges (58 atoms, 80 k-points): 52 s on 16 vCPUs (AMD EPYC)."]}}